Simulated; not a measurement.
{"formula": "MgTi2O2(PO4)2", "space_group": "P2_1/c", "property": "dielectric response", "method": {"name": "r²SCAN perturbation theory, at 0 K", "program": "dft", "known_error": "In our tests against measurements, in r²SCAN, electronic permittivities under 5, in transition metals' compounds, were typically 10% off (4 crystals), and static ones under 20 were 4% off (85, mostly measured at room temperature)."}, "notes": ["The indices and the reflectance, at normal incidence, hold well below the gap and above the vibrations, and the polarisability is by Clausius and Mossotti's relation. A single permittivity is a mean over directions, and the single index and the reflectance follow from the mean electronic permittivity. The principal indices are listed lowest first, and the birefringence is their spread.", "Tensors have x along a and y in the plane of a and b, and a Born tensor is that of the atom at its site's listed position, with a row for each direction of the field. An element's sites are numbered in the structure's order.", "The listed frequencies are harmonic, at Γ and transverse, with each degenerate set given once. Stability away from Γ wasn't calculated.", "The remaining notes are on the crystal's structure and ground state.", "In a wide-gap oxide of Ti, V, Nb, Ta, Mo or W, the gap in r²SCAN is typically 0 to 15% below the measured edge of absorption, by our tests."], "values": {"static_permittivity": 10.9, "electronic_permittivity": 3.59, "ionic_permittivity": 7.3, "refractive_index": 1.9, "principal_refractive_indices": [1.834, 1.86, 1.99], "birefringence": 0.156, "reflectance_below_the_gap": 0.096, "electronic_polarisability_Å3_per_formula_unit": 19.2, "static_permittivity_tensor": [[12.9, 0, -2.0], [0, 8.94, 0], [-2.0, 0, 10.8]], "electronic_permittivity_tensor": [[3.73, 0, -0.25], [0, 3.36, 0], [-0.25, 0, 3.69]], "born_charges_e": [{"site": "Mg", "mean": 2.33, "tensor": [[2.36, 0.32, 0.02], [0.19, 2.44, 0.31], [-0.32, -0.25, 2.21]]}, {"site": "Ti", "mean": 4.98, "tensor": [[5.38, 0.15, -0.74], [0.65, 4.21, 0.9], [-0.76, 0.49, 5.36]]}, {"site": "P", "mean": 4.53, "tensor": [[4.76, 0.23, 0.23], [0.5, 4.59, -0.23], [0.37, -0.05, 4.23]]}, {"site": "O1", "mean": -2.1, "tensor": [[-2.69, -0.69, -0.83], [-0.67, -1.92, -0.28], [-0.74, -0.28, -1.68]]}, {"site": "O2", "mean": -2.0, "tensor": [[-1.36, -0.49, 0.21], [-0.36, -2.48, 0.63], [0.25, 0.88, -2.15]]}, {"site": "O3", "mean": -2.25, "tensor": [[-2.39, -0.29, 1.7], [-0.25, -1.14, 0.04], [1.63, 0.15, -3.22]]}, {"site": "O4", "mean": -2.12, "tensor": [[-1.37, -0.72, 0.56], [-0.63, -2.8, 1.38], [0.45, 1.33, -2.19]]}, {"site": "O5", "mean": -2.21, "tensor": [[-3.5, -1.03, -1.14], [-1.34, -1.67, -0.57], [-1.05, -0.4, -1.46]]}], "infrared_active_frequencies_cm-1": [128, 144, 150, 174, 196, 223, 232, 237, 249, 253, 265, 275, 284, 298, 326, 328, 330, 347, 357, 361, 375, 381, 396, 403, 414, 440, 463, 474, 497, 550, 589, 608, 621, 629, 637, 697, 851, 993, 1002, 1018, 1040, 1051, 1052, 1141, 1161], "permittivity_that_each_adds": [0.04, 0.08, 0.01, 0.05, 0.12, 0.0, 1.35, 0.01, 0.01, 0.26, 0.1, 0.01, 0.07, 0.05, 0.06, 0.43, 0.06, 0.13, 1.11, 0.07, 0.4, 0.0, 0.03, 0.91, 0.06, 0.04, 0.0, 0.06, 0.1, 0.02, 0.05, 0.03, 0.01, 0.01, 0.01, 0.72, 0.01, 0.16, 0.19, 0.15, 0.21, 0.1, 0.02, 0.0, 0.01], "other_optical_frequencies_cm-1": [111, 129, 153, 154, 154, 187, 189, 211, 216, 226, 248, 273, 273, 289, 314, 327, 345, 346, 361, 375, 385, 398, 402, 429, 448, 483, 576, 581, 616, 620, 632, 639, 698, 848, 990, 1000, 1009, 1043, 1057, 1072, 1076, 1133], "highest_polar_longitudinal_frequency_cm-1": 1219}, "structure": {"cell": {"a": 7.36, "b": 7.404, "c": 7.323, "beta": 119.47}, "sites": [["Mg", "2a", 0, 0, 0], ["Ti", "4e", 0.2665, 0.2225, 0.793], ["P", "4e", 0.2444, 0.6216, 0.9947], ["O", "4e", 0.0593, 0.7481, 0.4134], ["O", "4e", 0.2139, 0.0034, 0.3136], ["O", "4e", 0.2313, 0.1607, 1.0015], ["O", "4e", 0.2592, 0.5083, 0.1768], ["O", "4e", 0.443, 0.7336, 0.0716]], "relaxed_in": "r²SCAN", "starting_structure": "a calculated one from the Materials Project"}, "ground_state": {"method": "r²SCAN", "program": "dft", "energy_above_hull_meV_per_atom": 0, "magnetic_order": "none"}, "notes_on_the_results": {"notes": ["Of the 7.30 that the ions add to the mean permittivity, 1.35 comes from the vibration at 232 cm⁻¹ (kinetic energy 58% O, 22% Ti and 12% Mg), 1.11 from that at 357 cm⁻¹ (63% O and 34% Ti) and 0.91 from that at 403 cm⁻¹ (47% O, 38% Ti and 13% Mg). The lowest vibration that adds 0.1 or more is at 196 cm⁻¹ (77% O and 13% Mg), and adds 0.12. The polar vibrations' mean frequency, weighted by what each adds and taken over inverse squares, is 323 cm⁻¹.", "The lowest optical vibration's kinetic energy is 91% O, and the highest one's 66% O and 34% P.", "The structure's symmetry forbids piezoelectricity."]}, "run_times": {"this_property": ["r²SCAN DFPT Γ-point phonons, permittivity and Born charges with their ground state (30 atoms, 36 k-points, further k-points of its own for the field's response): 82 s on 16 vCPUs (AMD EPYC)."]}}